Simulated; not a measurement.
{"formula": "SrSn2S4", "space_group": "Pnma", "property": "orbital make-up of the electronic states", "method": {"name": "r²SCAN+rVV10, with Löwdin's projections of the states", "program": "our DFT code", "known_error": "In our tests on 61 crystals, our DFT code and VASP agreed within 0.05 eV on a centre and 1 point on a share nine times in ten, but another choice of orbitals often changes a share by 10 to 60% of itself, and typically moves a centre by 0.1 eV, or by 0.3 for an early metal's d and 0.7 for a metal's p."}, "notes": ["Our DFT code projects the states on free atoms' orbitals, made orthogonal by Löwdin's method, and our own script averages over energy, so counts and shares are approximate.", "A shell's centre is the mean energy of the middle 80% of its filled states, over all its element's atoms, and its marks are the means around their 10% and 90% points. Its count includes its share of the bonds, so a formally empty shell has one too.", "Energies are from the valence-band top, and states are counted down to −17 eV. A shell may have gaps between its marks, so its centre is a mean and needn't be a level. Weight in a distant band can pull a mark far out, and the centre too.", "The shares of the highest filled and the lowest empty state are means over any states that are degenerate with them. Those within 0.3 eV can differ, since a flatter band nearby can outweigh that state.", "The rest of the states lies in shells that aren't named, such as most elements' outer s, or in no orbital, as between the atoms. Most metals' empty p shells aren't projected on, so their neighbours' counts and shares take in part of that weight.", "The empty d shell of Sr is projected on for the shares, and not for the counts.", "The d shell of Sr is wide enough to take in part of the neighbours' states, so its weight in the filled states can be too high.", "These states are calculated without spin–orbit coupling, which would split Sn 5p.", "The remaining notes are on the crystal's structure and ground state.", "The gap in r²SCAN+rVV10 is typically 20 to 30% too narrow, by our tests."], "values": {"filled_shells": {"Sn 5s": {"electrons_per_atom": 1.5, "centre_eV": -6.42, "lower_mark_eV": -12.6, "upper_mark_eV": -0.3}, "Sn 5p": {"electrons_per_atom": 1.7, "centre_eV": null, "lower_mark_eV": null, "upper_mark_eV": -2.4}, "S 3p": {"electrons_per_atom": 4.8, "centre_eV": -2.62, "lower_mark_eV": -5.1, "upper_mark_eV": -1.2}}, "shares_within_0.3_eV_of_the_valence_band_top_percent": {"S 3p": 64, "Sn 5s": 28, "Sr 4d": 4, "Sn 5p": 2, "the rest": 3}, "shares_within_0.3_eV_of_the_conduction_band_bottom_percent": {"S 3p": 35, "Sn 5s": 29, "Sn 5p": 13, "Sr 4d": 10, "the rest": 13}, "shares_of_the_highest_filled_state_percent": {"S 3p": 69, "Sn 5s": 26, "Sn 5p": 2, "the rest": 2}, "shares_of_the_lowest_empty_state_percent": {"S 3p": 31, "Sn 5s": 30, "Sr 4d": 15, "Sn 5p": 12, "the rest": 12}}, "structure": {"cell": {"a": 14.498, "b": 8.43, "c": 6.68}, "sites": [["Sr", "4c", 0.2281, 0.25, 0.4845], ["Sn", "4a", 0, 0, 0], ["Sn", "4c", 0.41, 0.25, 0.9112], ["S", "4c", 0.0621, 0.25, 0.7359], ["S", "4c", 0.4101, 0.25, 0.267], ["S", "8d", 0.1644, 0.5283, 0.2504]], "relaxed_in": "r²SCAN+rVV10", "starting_structure": "a calculated one from the Alexandria database"}, "ground_state": {"method": "r²SCAN+rVV10", "program": "our DFT code", "energy_above_hull_meV_per_atom": 83, "magnetic_order": "none"}, "notes_on_the_results": {"notes": ["Part of Sn 5p lies far down, among the s bands, which pull its lower mark down to −12.7 eV, and can pull its centre too, which comes out at −5.42 eV, so neither is given as a value."]}, "run_times": {"this_property": ["Our DFT code, r²SCAN+rVV10 single point with density of states, 2 runs (28 atoms, 36 k-points, 252-point k-mesh for the density of states): 74 to 82 s each on 16 vCPUs (AMD EPYC).", "Of these, the runs added for the analysis of the shells (methods run: r²SCAN+rVV10) used 20 vCPU-minutes.", "Of these, the runs added for the analysis of the band edges (methods run: r²SCAN+rVV10) used 22 vCPU-minutes.", "A calculation may also rest on runs that weren't added for it."]}}